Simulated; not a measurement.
{"formula": "NaAg2CeCl6", "space_group": "P2_1/c", "property": "magnetic ground state among collinear orders", "method": {"name": "r²SCAN+U (U = 1 eV on Ce)", "program": "dft", "known_error": "On oxides and halides of Ce and uranium we have tested it on only two measured magnets, which are too few to give its error."}, "notes": ["The moments are spins alone, and a site's is that within a sphere whose radius is about 0.4 of its atom's shortest bond.", "This is the lowest state found from nine collinear starts.", "The electrons with a U may settle in several states, and this is the lowest that a search found in this cell. The moment on Ce is the spin alone, without the orbital moment, which opposes the spin and is usually larger.", "In our tests on UO₂, CeO₂ and CeF₃, the gap in r²SCAN+U was about 1 to 3 eV too narrow (against the measured gaps in Chen and Kaltsoyannis, J. Phys. Chem. C 126, 11426, 2022; Lukens et al., Chemical Science, 2023; and Itoh et al., Journal of Luminescence, 2009)."], "caution": "Some of these results are doubtful; see the notes after them.", "values": {"magnetic_order": "ferromagnetic", "kind_of_order_is_decided_in_this_method": false, "net_moment_μB_per_formula_unit": 1.0, "magnetisation_T": 0.045, "site_moments_μB": {"Ce": 0.99}}, "structure": {"cell": {"a": 6.988, "b": 7.071, "c": 12.471, "beta": 123.65}, "sites": [["Na", "2a", 0, 0, 0], ["Ag", "4e", 0.252, 0.0611, 0.7456], ["Ce", "2d", 0.5, 0, 0.5], ["Cl", "4e", 0.1196, 0.1011, 0.2542], ["Cl", "4e", 0.2312, 0.6662, 0.0716], ["Cl", "4e", 0.4216, 0.1645, 0.0819]], "relaxed_in": "r²SCAN+U (U = 1 eV on Ce)", "starting_structure": "a calculated one from the Alexandria database"}, "ground_state": {"method": "r²SCAN+U", "program": "dft", "energy_above_hull_meV_per_atom": 46}, "notes_on_the_results": {"notes": ["The lowest orders that were compared lie within 1 meV per magnetic atom of each other, so in this method the crystal would order only below about 10 K, if at all, unless other pairs of spins couple more strongly.", "The magnetic order is undecided, since the lowest states are too close to rank with confidence. One of them has opposed spins and no net moment, and the values are for another."]}}